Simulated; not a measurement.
{"formula": "CsCd2ScBr8", "space_group": "C2/m", "property": "refractive index and optical absorption", "method": {"name": "r²SCAN+rVV10 by independent particles, moved to HSE06's gap, without excitons, local fields, phonons or spin–orbit coupling", "program": "dft", "known_error": "In our tests on 54 crystals with direct gaps over 1.2 eV, it missed the refractive index measured below the gap by 3% on average, while Abbe numbers were about a quarter too high, and absorption near the edge was often only half the measured."}, "notes": ["The onsets share the error of HSE06's gap. In our tests on 31 oxides and halides of Zn, Cd, Ga, In, Ge, Sn or Sb, HSE06's gap was nearly always narrower than the measured one, by 0.55 eV on average.", "Coordinates of k are in the reciprocal axes of the conventional cell.", "The remaining notes are on the crystal's structure and ground state.", "The gap of a halide in r²SCAN+rVV10 is typically 25 to 35% too narrow, by our tests."], "caution": "Some of these results are doubtful; see the notes after them.", "values": {"refractive_index_at_long_wavelengths": 1.87, "electronic_permittivity": 3.51, "refractive_index_at_589_nm": 1.93, "refractive_index_at_589_nm_by_polarisation": {"along b": 1.91, "at 25° from a": 1.92, "at 13° from c": 1.96}, "birefringence_at_long_wavelengths": 0.049, "birefringence_at_589_nm": 0.05, "abbe_number": 22, "onset_of_direct_absorption_at_1_per_μm_eV": 3.9, "onset_above_band_gap_eV": 0.42, "onset_of_direct_absorption_at_10_per_μm_eV": 4.42, "direct_absorption_at_589_nm_per_μm": 0, "efficiency_of_an_ideal_solar_cell_0.5_μm_thick_by_direct_absorption_percent": 0.1}, "structure": {"cell": {"a": 11.17, "b": 7.504, "c": 9.832, "beta": 101.33}, "sites": [["Cs", "2a", 0, 0, 0], ["Cd", "4i", 0.3823, 0, 0.7072], ["Sc", "2c", 0, 0, 0.5], ["Br", "4i", 0.2294, 0, 0.4685], ["Br", "4i", 0.3235, 0, 0.9416], ["Br", "8j", 0.0496, 0.2452, 0.6968]], "relaxed_in": "r²SCAN+rVV10", "starting_structure": "a calculated one from the Alexandria database"}, "ground_state": {"method": "r²SCAN+rVV10", "program": "dft", "energy_above_hull_meV_per_atom": 87, "magnetic_order": "none"}, "notes_on_the_results": {"notes": ["Every transition is moved up by 0.92 eV, which makes the least direct gap 3.74 eV, as in HSE06. The band gap in HSE06 is 3.49 eV, and without phonons nothing is absorbed between the two.", "The transition across r²SCAN+rVV10's least direct gap, at the zone-boundary point k = (1, 0, −0.5), is forbidden or nearly so: its Kane energy 2|p|²/m is under 0.01 eV. The first transition at that point whose mean Kane energy is 1 eV or more lies 1.14 eV higher.", "Some polarisation reaches 1 per μm at 3.87 eV, and at 3.99 eV all of them do, a spread of 0.13 eV. The first polarisation lies at 3° from a and the last at 31° from c, 50° apart.", "Up to 11 eV, the mean ε₂, smoothed by 0.1 eV, has peaks of 3.1 at 6.3 eV, 3.9 at 8.3 eV and 3.6 at 9.5 eV.", "Spin–orbit coupling, which is left out, narrows the band gap by 0.08 eV, and may move the onsets by as much."]}, "run_times": {"this_property": ["HSE06 single point with band energies (12 atoms, 30 k-points, bands at 4 k-points): 30 s on 16 vCPUs (Intel Xeon).", "r²SCAN+rVV10 single point with independent-particle optics (12 atoms, 48 k-points, 24-point k-mesh for the optics, 133 bands, k·p interpolation between the k-points): 84 s on 4 vCPUs (Intel Xeon).", "r²SCAN+rVV10 single point with independent-particle optics (12 atoms, 48 k-points, 1 k-point for the optics, 34 empty bands): 43 s on 4 vCPUs (Intel Xeon).", "Together these used 16 vCPU-minutes."]}}